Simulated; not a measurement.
{"formula": "Ag3AsS3", "space_group": "R3c", "property": "second-order optical susceptibility", "method": {"name": "r²SCAN perturbation theory to third order, for the electrons at low frequency with the ions held", "program": "The DFT code, with our own scripts for the figures over directions", "known_error": "In our tests on CdTe, ZnGeP₂, GaAs and ZnO, whose gaps in r²SCAN are under 1.5 eV, the largest entries were 1.2, 1.2, 1.35 and 3.2 times those measured with infrared light (ZnO's by Zu et al., arXiv:2304.14532), and a smaller entry was far rougher."}, "notes": ["The response has local fields but no excitons, and keeps r²SCAN's own gap, which is about 1.3 eV on its k-mesh, though a mesh can miss the band edges.", "d is half of χ⁽²⁾, in Voigt's notation with x along a and z along c. Symmetry, and Kleinman's at low frequency, gives the entries that aren't listed, and all change sign in the inverted crystal.", "A powder's d is Kurtz and Perry's root mean square over orientations, which ignores phase matching. The largest d is a size, without its sign.", "The remaining notes are on the crystal's structure and ground state.", "r²SCAN puts Cu's and Ag's filled d levels too high, so such a compound's gap is typically 0.6 to 1.1 eV too narrow, and can close."], "caution": "Some of these results are doubtful; see the notes after them.", "values": {"powder_d_pm_per_V": 14.5, "largest_d_with_pump_and_harmonic_polarised_alike_pm_per_V": 20.2, "light_polarised_for_that_d": "at θ = 69° from z and φ = −30° from x", "d_pm_per_V": {"d33": 18.1, "d22": -12.9, "d31": -11.2}, "refractive_indices_for_light_polarised": {"across c": 2.825, "along c": 2.56}, "miller_ratio_pm_per_V": 0.053}, "measured": ["Measured: refractive index 3.088 (proustite, at 589 nm, in the basal plane).", "Measured: refractive index 2.7896 (proustite, single crystal, at 587.6 nm, along c, 293 K).", "Measured: refractive index 2.96 (single crystal, at 690 nm, in the basal plane, 293 K).", "Measured: refractive index 2.7924 (proustite, single crystal, at 589 nm, along c, relative to air).", "Measured: refractive index 3.019 (proustite, single crystal, at 632.8 nm, in the basal plane, 293 K).", "Measured: refractive index 2.792 (proustite, at 589 nm, along c)."], "structure": {"cell": {"a": 10.733, "c": 9.138}, "sites": [["Ag", "18b", 0.0374, 0.4135, 0], ["As", "6a", 0, 0, 0.1167], ["S", "18b", 0.2155, 0.0996, 0.9971]], "relaxed_in": "r²SCAN", "starting_structure": "a measured one from the Crystallography Open Database"}, "ground_state": {"method": "r²SCAN", "program": "dft", "energy_above_hull_meV_per_atom": 0, "magnetic_order": "none"}, "notes_on_the_results": {"notes": ["Miller's ratio is the powder's d over the cube of the mean linear susceptibility. The run bounds its own numerical error at 0.07 pm/V in an entry of d.", "A polar vibration, at 9 cm⁻¹, is too near zero to tell whether the crystal would distort.", "The remaining notes are on the crystal's structure and ground state.", "In a separate calculation of its elastic constants at 0 K, a strain lowered the structure's energy, so it came out mechanically unstable. These values are for it undistorted."]}, "run_times": {"this_property": ["r²SCAN DFPT Raman tensors and χ⁽²⁾ with their ground state (14 atoms, 4×4×4 k-mesh, further k-points of its own for the field's response): 2.8 min on 16 vCPUs (AMD EPYC)."]}}